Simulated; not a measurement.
{"formula": "NdTm3S6", "space_group": "P2_1/m", "property": "dielectric response", "method": {"name": "r²SCAN perturbation theory, at 0 K", "program": "our DFT code", "known_error": "In our tests against measurements, in r²SCAN, electronic permittivities of main-group and closed-shell compounds were typically 4% too high (65 crystals), and static ones under 20 were 4% off (85, mostly measured at room temperature), but no tested crystal had 4f in the core without being an oxide."}, "notes": ["In our tests on crystals that have gaps under 1.5 eV and no Pb or Bi, the electronic permittivity was up to 40% off.", "The indices and the reflectance, at normal incidence, hold well below the gap and above the vibrations, and the polarisability is by Clausius and Mossotti's relation. A single permittivity is a mean over directions, and the single index and the reflectance follow from the mean electronic permittivity. The principal indices are listed lowest first, and the birefringence is their spread.", "Tensors have x along a and y in the plane of a and b, and a Born tensor is that of the atom at its site's listed position, with a row for each direction of the field. An element's sites are numbered in the structure's order.", "The listed frequencies are harmonic, at Γ and transverse, with each degenerate set given once. Stability away from Γ wasn't calculated.", "The remaining notes are on the crystal's structure and ground state.", "Nd and Tm are calculated as trivalent, with their 4f electrons held in the core, so those moments and levels are left out. Their PAW files are pslibrary's, regenerated with an added f projector that was set by agreement with VASP.", "Tm's empty 4f level may really lie below the conduction band, and narrow the gap.", "The gap in r²SCAN is typically 20 to 30% too narrow, by our tests."], "caution": "Some of these results are doubtful; see the notes after them.", "values": {"static_permittivity": 15.4, "electronic_permittivity": 6.34, "ionic_permittivity": 9.01, "refractive_index": 2.52, "principal_refractive_indices": [2.494, 2.529, 2.533], "birefringence": 0.039, "reflectance_below_the_gap": 0.186, "electronic_polarisability_Å3_per_formula_unit": 35.0, "static_permittivity_tensor": [[14.3, 0, 0.2], [0, 16.6, 0], [0.2, 0, 15.2]], "electronic_permittivity_tensor": [[6.24, 0, -0.05], [0, 6.4, 0], [-0.05, 0, 6.4]], "born_charges_e": [{"site": "Nd", "mean": 3.87, "tensor": [[3.74, 0, -0.15], [0, 4.02, 0], [-0.32, 0, 3.86]]}, {"site": "Tm1", "mean": 3.87, "tensor": [[3.83, 0, -0.28], [0, 4.28, 0], [-0.09, 0, 3.5]]}, {"site": "Tm2", "mean": 3.91, "tensor": [[3.08, 0, 0.34], [0, 4.15, 0], [0.11, 0, 4.51]]}, {"site": "Tm3", "mean": 3.73, "tensor": [[3.89, 0, 0.09], [0, 3.6, 0], [0.39, 0, 3.7]]}, {"site": "S1", "mean": -2.52, "tensor": [[-2.31, 0, -0.32], [0, -2.96, 0], [-0.34, 0, -2.3]]}, {"site": "S2", "mean": -2.67, "tensor": [[-3.16, 0, -0.04], [0, -2.36, 0], [-0.02, 0, -2.47]]}, {"site": "S3", "mean": -2.46, "tensor": [[-2.56, 0, 0.41], [0, -2.28, 0], [0.23, 0, -2.54]]}, {"site": "S4", "mean": -2.61, "tensor": [[-2.74, 0, -0.45], [0, -3.01, 0], [-0.23, 0, -2.07]]}, {"site": "S5", "mean": -2.53, "tensor": [[-1.84, 0, 0.21], [0, -2.54, 0], [0.24, 0, -3.22]]}, {"site": "S6", "mean": -2.6, "tensor": [[-1.92, 0, 0.19], [0, -2.9, 0], [0.02, 0, -2.97]]}], "infrared_active_frequencies_cm-1": [43, 59, 65, 70, 77, 98, 118, 127, 134, 180, 183, 189, 191, 206, 206, 211, 223, 227, 232, 236, 252, 254, 283, 290, 302, 311, 338], "permittivity_that_each_adds": [0.0, 0.0, 0.04, 0.0, 0.0, 0.03, 0.14, 0.01, 0.07, 1.27, 1.51, 2.84, 0.33, 0.41, 0.06, 0.9, 0.09, 0.57, 0.0, 0.39, 0.08, 0.09, 0.01, 0.01, 0.01, 0.07, 0.07], "other_optical_frequencies_cm-1": [62, 62, 67, 70, 72, 81, 81, 101, 113, 126, 127, 151, 176, 200, 204, 217, 219, 222, 224, 230, 239, 248, 251, 253, 259, 269, 297, 308, 339, 350], "highest_polar_longitudinal_frequency_cm-1": 355}, "structure": {"cell": {"a": 10.956, "b": 3.937, "c": 11.219, "beta": 108.9}, "sites": [["Nd", "2e", 0.0495, 0.25, 0.1957], ["Tm", "2e", 0.1614, 0.25, 0.5871], ["Tm", "2e", 0.4419, 0.25, 0.333], ["Tm", "2e", 0.6798, 0.25, 0.0017], ["S", "2e", 0.1193, 0.25, 0.9637], ["S", "2e", 0.394, 0.25, 0.558], ["S", "2e", 0.4775, 0.25, 0.1118], ["S", "2e", 0.7332, 0.25, 0.7714], ["S", "2e", 0.8019, 0.25, 0.2513], ["S", "2e", 0.9183, 0.25, 0.5925]], "relaxed_in": "r²SCAN", "starting_structure": "a calculated one from the Materials Project"}, "ground_state": {"method": "r²SCAN", "program": "our DFT code", "energy_above_hull_meV_per_atom": 0, "magnetic_order_without_4f_moments": "none"}, "notes_on_the_results": {"notes": ["The least direct gap is only 1.32 eV in r²SCAN, whose gaps are usually too narrow, so the electronic permittivity and the figures that grow with it may be too large. In our tests r²SCAN's ε∞ was 7% above measurement in GaAs, but 29% in Cu₂O, whose band edge has d states.", "Of the 9.01 that the ions add to the mean permittivity, 2.84 comes from the vibration at 189 cm⁻¹ (kinetic energy 81% S and 11% Tm), 1.51 from that at 183 cm⁻¹ (82% S and 10% Nd) and 1.27 from that at 180 cm⁻¹ (81% S and 11% Tm). The lowest vibration that adds 0.1 or more is at 118 cm⁻¹ (78% Tm and 13% Nd), and adds 0.14. The polar vibrations' mean frequency, weighted by what each adds and taken over inverse squares, is 191 cm⁻¹. That leaves out those under 118 cm⁻¹, which together add only 0.08.", "The lowest optical vibration's kinetic energy is 80% Tm and 18% S, and the highest one's 95% S.", "The structure's symmetry forbids piezoelectricity."]}, "run_times": {"this_property": ["Our DFT code, r²SCAN DFPT Γ-point phonons, permittivity and Born charges with their ground state (20 atoms, 48 k-points, 336-point k-mesh for the field's response in a reduced basis): 14 min on 16 vCPUs (AMD EPYC 9R45)."]}}